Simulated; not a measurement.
{"formula": "Hf5Co2Ir", "space_group": "I4/mcm", "property": "orbital make-up of the electronic states", "method": {"name": "r²SCAN, with Löwdin's projections of the states", "program": "our DFT code", "known_error": "In our tests on 61 crystals, our DFT code and VASP agreed within 0.05 eV on a centre and 1 point on a share nine times in ten, but another choice of orbitals often changes a share by 10 to 60% of itself, and typically moves a centre by 0.1 eV, or by 0.3 for an early metal's d and 0.7 for a metal's p."}, "notes": ["Our DFT code projects the states on free atoms' orbitals, made orthogonal by Löwdin's method, and our own script averages over energy, so counts and shares are approximate.", "A shell's centre is the mean energy of the middle 80% of its filled states, over all its element's atoms, and its marks are the means around their 10% and 90% points. Its count includes its share of the bonds, so a formally empty shell has one too.", "Energies are from the Fermi level, and states are counted down to −12 eV, or −17 for Hf 5d. A shell may have gaps between its marks, so its centre is a mean and needn't be a level. Weight in a distant band can pull a mark far out, and the centre too.", "Densities of states are of both spins, and are converged to about 5%, except beside narrow peaks and in dips. Those at the Fermi level are averaged over about 0.1 eV, so beside a steep edge they take in its tail.", "The rest of the states lies in shells that aren't named, such as most elements' outer s, or in no orbital, as between the atoms. Most metals' empty p shells aren't projected on, so their neighbours' counts and shares take in part of that weight.", "These states are calculated without spin–orbit coupling, which would split Hf 5d and Ir 5d.", "The remaining notes are on the crystal's structure and ground state.", "r²SCAN puts the magnetic metals Cr, Fe and Co too low in energy beside many of their compounds, so one that has been made can seem unstable, most of all where that element is among its competing phases."], "structure": {"cell": {"a": 6.493, "c": 13.579}, "sites": [["Hf", "4c", 0, 0, 0], ["Hf", "16l", 0.1721, 0.6721, 0.1457], ["Co", "8h", 0.3697, 0.8697, 0], ["Ir", "4a", 0, 0, 0.25]], "relaxed_in": "r²SCAN", "starting_structure": "a calculated one from the Alexandria database"}, "values": {"filled_shells": {"Hf 5d": {"electrons_per_atom": 3.0, "centre_eV": -2.35, "lower_mark_eV": -4.5, "upper_mark_eV": -0.4}, "Co 3d": {"electrons_per_atom": 7.9, "centre_eV": -2.01, "lower_mark_eV": -3.2, "upper_mark_eV": -0.8}, "Ir 5d": {"electrons_per_atom": 7.9, "centre_eV": -3.54, "lower_mark_eV": -4.5, "upper_mark_eV": -2.1}}, "states_at_the_fermi_level_per_eV_per_atom": 0.75, "mean_states_per_eV_per_atom_in_ranges_from_the_fermi_level": {"−1.5 to 0 eV": 0.95, "−0.3 to 0 eV": 0.87, "0 to 0.3 eV": 1.07, "0 to 1.5 eV": 0.94}, "shares_at_the_fermi_level_percent": {"Hf 5d": 62, "Co 3d": 21, "Ir 5d": 3, "the rest": 14}, "states_at_the_fermi_level_per_eV_per_atom_of_its_element": {"Hf 5d": 0.74, "Co 3d": 0.62, "Ir 5d": 0.21}}, "ground_state": {"method": "r²SCAN", "program": "our DFT code", "energy_above_hull_meV_per_atom": 87, "magnetic_order": "none"}, "notes_on_the_results": {"notes": ["Within 1.5 eV of the Fermi level the density of states, per eV and atom and averaged over about 0.1 eV, is highest (1.26) at +0.25 eV. Within 1.5 eV of the Fermi level it is lowest (0.72) at +0.85 eV."]}, "run_times": {"this_property": ["Our DFT code, r²SCAN single point with density of states (16 atoms, 6×6×6 k-mesh, 11×11×11 k-mesh for the density of states): 84 s on 16 vCPUs (Intel Xeon)."]}}